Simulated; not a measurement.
{"formula": "NiTe2O5", "space_group": "Pnma", "property": "Bader charges", "method": {"name": "r²SCAN+U (U = 2.4 eV on Ni), with Bader's analysis of the density", "program": "our DFT code", "known_error": "In our tests on over 100 crystals, our DFT code's and VASP's mean charges of an element differed by 0.01 e in the median, and by about 0.3 e at most, in perchlorates, where our DFT code's match a calculation with all the electrons."}, "notes": ["Sites are numbered by element in the order of the structure's list, and are given only where an element's atoms differ by 0.05 e or more.", "A Bader charge is not an oxidation state: in a salt it's usually smaller, and in an alloy it also counts how the atoms share the space.", "Our own script averages the atoms' charges, and gives any maximum of the density on a bond between two like atoms of a non-metal or metalloid to those atoms.", "The values leave out spin–orbit coupling.", "The remaining notes are on the crystal's structure and ground state.", "In our tests on oxides of divalent Mn or Ni, the gap in r²SCAN with a U was mostly too narrow, by up to 1.8 eV.", "r²SCAN+U can choose the wrong magnetic order, or give one to a crystal that really has none."], "structure": {"cell": {"a": 8.915, "b": 12.133, "c": 8.511}, "sites": [["Ni", "8d", 0.0184, 0.1228, 0.0152], ["Te", "4c", 0.107, 0.25, 0.7002], ["Te", "4c", 0.3363, 0.25, 0.1811], ["Te", "8d", 0.1485, 0.5128, 0.3381], ["O", "4c", 0.1243, 0.25, 0.1541], ["O", "4c", 0.4685, 0.25, 0.6309], ["O", "8d", 0.0091, 0.6286, 0.4021], ["O", "8d", 0.1162, 0.5137, 0.1198], ["O", "8d", 0.1534, 0.6302, 0.8218], ["O", "8d", 0.1906, 0.1129, 0.8533]], "relaxed_in": "r²SCAN+U (U = 2.4 eV on Ni)", "starting_structure": "a measured one from the Crystallography Open Database"}, "values": {"mean_charges_e": {"Ni": 1.38, "Te": 2.4, "O": -1.24}, "charges_of_unlike_sites_e": {"Te1": 2.47, "Te2": 2.33, "Te3": 2.4, "O1": -1.25, "O2": -1.21, "O3": -1.27, "O4": -1.23, "O5": -1.23, "O6": -1.23}, "mean_basin_volumes_Å3": {"Ni": 9.0, "Te": 18.1, "O": 14.0}}, "ground_state": {"method": "r²SCAN+U", "program": "our DFT code", "energy_above_hull_meV_per_atom": 8, "magnetic_order": "antiferromagnetic"}, "run_times": {"this_property": ["Our DFT code, r²SCAN+U single point with Bader charges (64 atoms, 54 k-points, spin-polarised): 6.7 min on 16 vCPUs (AMD EPYC)."]}}